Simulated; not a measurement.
{"formula": "TaPt3", "space_group": "P2_1/m", "property": "relaxed structure and ground state", "method": {"name": "HSEsol", "program": "dft", "in_general": "The crystal is relaxed with density functional theory in a plane-wave PAW code, using HSEsol, a hybrid of PBEsol with a quarter of exact exchange at short range, with spin. DFT starts from a learned potential's guess (PET-MAD or PET-OMat) where that lies near the starting structure, and from the starting structure too where the guess goes far. A few collinear magnetic orders are tried wherever a moment survives, and the relaxation keeps the starting symmetry unless such an order lowers it. All this is at 0 K, for perfectly ordered crystals, without zero-point energy, spin–orbit coupling, a Hubbard U or long-range dispersion forces. Here r²SCAN relaxes each crystal first and searches its magnetic orders. HSEsol then relaxes it again on a coarser k-mesh, and its energy is corrected to the usual mesh by the change that r²SCAN shows between the two. In HSE06, where we tested it, that leaves an error of about 2 meV per atom in an insulator, and up to 20 in a metal. Where both functionals give a crystal no moments and a gap of over 0.15 eV, and r²SCAN shows that the coarser mesh displaces its structure, that is corrected in the same way.", "caveats": ["HSEsol keeps HSE06's screening length, which HSE06's authors chose partly by its agreement with 13 solids' measured band gaps."]}, "notes": ["HSEsol began from r²SCAN's result, and ran on a coarser k-mesh. Its energy is corrected to the usual mesh by the change that r²SCAN shows between the two, which in a metal leaves it uncertain by 5 to 20 meV per atom."], "values": {"volume_Å3_per_atom": 15.16, "density_g_per_cm3": 20.98, "formation_energy_eV_per_atom": -0.875, "band_gap_eV": 0.0, "magnetic_order": "none"}, "structure": {"cell": {"a": 4.853, "b": 5.509, "c": 9.235, "beta": 100.72}, "sites": [["Ta", "2e", 0.1197, 0.25, 0.3775], ["Ta", "2e", 0.2881, 0.25, 0.8731], ["Pt", "2e", 0.7079, 0.25, 0.1293], ["Pt", "2e", 0.8931, 0.25, 0.6244], ["Pt", "4f", 0.2087, 0.0012, 0.1225], ["Pt", "4f", 0.3808, -0.0018, 0.6256]], "relaxed_in": "HSEsol", "starting_structure": "a measured one from the Crystallography Open Database", "before_relaxation": {"space_group": "P2_1/m", "cell": {"a": 4.869, "b": 5.537, "c": 9.267, "beta": 100.59}, "sites": [["Ta", "2e", 0.125, 0.25, 0.375], ["Ta", "2e", 0.2917, 0.25, 0.875], ["Pt", "2e", 0.7083, 0.25, 0.125], ["Pt", "2e", 0.875, 0.25, 0.625], ["Pt", "4f", 0.2083, 0, 0.125], ["Pt", "4f", 0.375, 0, 0.625]]}}, "measured": ["Measured at an unlisted temperature: a = 4.869 Å, b = 5.537 Å, c = 9.267 Å and β = 100.59° (Transactions of the Metallurgical Society of AIME 233, 855, 1965; COD 1523695). The relaxed volume is 1.2% smaller. In the measured cell, the relaxed fractional coordinates put every atom within 0.09 Å of its measured place."], "notes_on_the_results": {"notes": ["Relaxed TaPt₃: space group P2_1/m, 16 atoms in the primitive cell, 15.16 Å³ per atom, 20.98 g/cm³", "Neighbours: Ta1 has 12 Pt at 2.71 to 2.83 Å [anticuboctahedron]. Ta2 has 12 Pt at 2.70 to 2.82 Å [cuboctahedron]. Pt1 has 4 Ta (3 at 2.75 and 1 at 2.82 Å) and 8 Pt (2 at 2.75, 2 at 2.77 and 4 at 2.80 Å) [cuboctahedron]. Pt2 has 4 Ta (1 at 2.70, 1 at 2.71 and 2 at 2.76 Å) and 8 Pt at 2.74 to 2.85 Å [anticuboctahedron]. Pt3 has 8 Pt at 2.74 to 2.84 Å and 4 Ta at 2.77 to 2.83 Å [cuboctahedron]. Pt4 has 8 Pt at 2.74 to 2.85 Å and 4 Ta (3 at 2.78 and 1 at 2.79 Å) [anticuboctahedron]. The shortest Ta–Ta distance is 3.88 Å.", "Formation energy: −0.875 eV per atom, from bcc Ta (space group Im-3m) and fcc Pt (space group Fm-3m, ferromagnetic in the lowest state that our search found in HSEsol, unlike the real metal).", "Magnetism: no moments. No lower state with moments came from a search in r²SCAN, or from a start with high spins in HSEsol.", "r²SCAN had relaxed the crystal to 15.60 Å³ per atom.", "Band gap (HSEsol): none, so it is a metal."]}, "run_times": {"this_calculation": ["The learned potential PET-MAD, first guess at the structure, which DFT may not use (16 atoms): 11 s on 4 vCPUs (AMD EPYC).", "r²SCAN single point, 6 runs (16 atoms): from 25 s (36 k-points, spin-polarised) to 59 s (405 k-points) on 4 vCPUs, summing to 3.8 min.", "r²SCAN single point (16 atoms, 384 k-points): 22 s on 16 vCPUs (AMD EPYC).", "r²SCAN relaxation (16 atoms, 168 k-points, 5 steps): 72 s on 4 vCPUs (Intel Xeon 6975P-C).", "r²SCAN relaxation (16 atoms, 405 k-points, 5 steps): 4 s on one H100 GPU.", "HSEsol single point (16 atoms, 60 k-points): 97 s on 16 vCPUs (AMD EPYC).", "HSEsol single point, 2 runs (16 atoms, 60 k-points, spin-polarised): 2.4 to 2.7 min each on 32 vCPUs (AMD EPYC).", "HSEsol relaxation (16 atoms, 60 k-points, 6 steps): 7.2 min on 16 vCPUs (AMD EPYC).", "Together these used 5.5 vCPU-hours and 4 s of an H100."]}}